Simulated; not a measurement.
{"property": "binding of a point defect to a dislocation", "host": "ZnTe", "host_structure": "zinc-blende", "dislocation": "perfect screw dislocation", "burgers_vector": "1/2⟨110⟩, 4.32 Å long", "line": "⟨110⟩", "form": "another bonding, which relaxed from the start 'glide set, reconstructed with a double period'", "defect": "Te in place of Zn", "series": ["Substitutes for Zn, and its vacancy, at the perfect screw dislocation (glide set) in ZnTe, by defect", "Te in place of Zn at the dislocations of ZnTe, by dislocation"], "definition": "The defect's energy in the perfect crystal less that at its best place found at the core, each over the same cell without it, so that a positive value means attraction. The defect is defined by the atoms added and removed, and may take any shape. The main value has the Fermi level at the middle of each method's own gap, and on each side the charge that HSE06 makes stable there, among those found. The cores' own bands keep their filling.", "cell": "A periodic cell of 576 atoms, 17.3 Å long along the line, has two straight dislocations of opposite sign. Each lies 21 Å from the nearest other, and the cell was strained to cancel its mean stress, except along the line. They were begun undissociated, and the cell is too small for widely split partials. One dislocation takes the defect.", "method": "Plane-wave PAW DFT in our DFT code, at 0 K, with no vibrations or spin–orbit coupling. Every run has a cutoff of 330 eV (the middle of its fade, and below the program's default for many elements), with our DFT code's larger frozen core for Te, and Gaussian smearing of 0.01 eV. r²SCAN relaxed the structures, at its own lattice. The values in HSE06 and a dielectric-dependent r²SCAN hybrid (12.7% exact exchange, which is 1/ε∞ in r²SCAN) are single points on those. Each supercell's energy follows our DFT code's search for lower electronic states, magnetic ones included. The reference is a perfect supercell of 576 atoms with the same length along the line. Forces are under 0.02 eV/Å, at the k-point (¼, ¼, ¼). Charged cells have Kumagai and Oba's correction, with r²SCAN's static permittivity (a mean of 10.5), and the two cells are aligned by the potential at the atoms farthest from the cores. A charge counts only where our own test finds its carriers bound to the defect, and not spread through the cell or along a core. A carrier that only a hybrid's own relaxation would trap is missed.", "search": "At the core the learned potential PET-MAD made 56 relaxations, from unlike sites and from random leaps. At each charge of the main search another learned potential relaxed 36 starts. DFT relaxed 29 structures: the lowest of those and some sites picked for their strain or bonding, and at other charges its own lowest and some with a bond opened. The perfect crystal was searched likewise, with 23 in DFT.", "known_errors": "This kind of calculation missed its small check against measurements. In Si, r²SCAN binds neutral O 44% and neutral B 90% more strongly than measured, and neutral Au 53% more weakly, though measurements average over sites. A weaker check of sites, mostly against images of nitride alloys, passed with 9 of 10: in eight cases in GaN, AlN and diamond (four from one experiment) r²SCAN puts the solute on the observed side of the core, as its size alone would, and in GaN it picks the dislocation that gathers more Al, but not the one that gathers more Mg. Binding energies in other hosts, and the charge levels, are unchecked. In 15 repeats, a cell with 1.8 times the atoms changed r²SCAN's binding by 0.025 eV (3%) on average, and by up to 0.08 eV (20%) for a charged dopant in GaAs. In 5, a longer line changed it by 0.016 eV (1%) on average. In 29 random cases, two searches from different seeds, one twice as wide and neither with exchanges of atoms, gave main values within 0.05 eV in 25. For a vacancy and an interstitial in SiC they differed by 0.6 and 0.7 eV (19 and 66%). In 6 cases the energy at some charge differed by over 0.1 eV, so the other charges and the levels are less sure. On 67 bindings in 14 semiconductors, r²SCAN in VASP differed by 0.024 eV (2%) on average, and at most by 0.18 eV (43%), for Cu in InP. That leaves out five in which VASP ended in another spin state, and those in which it gave no value. In 58 tests of r²SCAN, PBEsol and RPBE on small cells, these settings gave forces within 0.5% of those at 600 eV with the default cores.", "doubts": ["Some of these results are doubtful; see the notes after them."], "charge": {"at_the_core": -2, "in_the_perfect_crystal": 0}, "binding_energy_eV": {"r²SCAN": 2.28, "HSE06": 2.14, "dielectric-dependent r²SCAN hybrid": 2.31}, "agreement": "All find attraction. They span 0.17 eV, or 8% of their mean size.", "by_charge": {"+2": {"r²SCAN at the core": "3 Te + 1 Zn at 2.80–3.08 Å, 0.0 μB, but not stable while the clean core is neutral, so the core itself may hold these carriers", "r²SCAN in the perfect crystal": "4 Te at 2.96–2.97 Å, 0.0 μB"}, "+1": {"r²SCAN at the core": "2 Te + 1 Zn at 2.76–2.81 Å, 1.0 μB, but not stable while the clean core is neutral, so the core itself may hold these carriers", "r²SCAN in the perfect crystal": "4 Te at 2.92–3.36 Å, 1.0 μB"}, "0": {"r²SCAN at the core": "1 Zn + 2 Te at 2.68–2.87 Å, 0.0 μB", "r²SCAN in the perfect crystal": "3 Te at 2.90–2.91 Å, 0.0 μB", "binding_eV": {"r²SCAN": 1.92, "HSE06": 1.91}}, "−1": {"r²SCAN at the core": "2 Zn + 1 Te at 2.60–2.87 Å, 1.0 μB", "r²SCAN in the perfect crystal": "3 Te + 2 Zn at 2.88–3.54 Å, 1.0 μB", "binding_eV": {"r²SCAN": 2.32}}, "−2": {"r²SCAN at the core": "2 Zn + 1 Te at 2.58–2.83 Å, 0.0 μB", "r²SCAN in the perfect crystal": "2 Zn + 2 Te at 2.74–3.05 Å, 0.0 μB", "binding_eV": {"r²SCAN": 3.1, "HSE06": 3.05}}}, "charge_levels": {"about": "Transitions between the charges that count, in eV above the perfect crystal's valence edge, so with no shallow, hydrogen-like ones. HSE06 has only the charges that r²SCAN makes stable, or nearly so, in or near its gap, at the core or in the crystal. The core's are given only within the window in which the clean core stays neutral, as judged by the clean array's bands and by opening or forming a bond to trap two carriers, with like trials of one. Here it's narrowed by a deeper trap, which separate runs found by relaxing a guest's charged form without the guest.", "r²SCAN": {"crystal's_gap": 1.8, "in_the_perfect_crystal": {"+1/0": 0.32, "0/−1": 1.3, "−1/−2": 1.32}, "window": [0.12, 1.45], "at_the_core": {"0/−2": 0.72}, "binding_eV_with_the_Fermi_level_at_the_window's_ends": [1.72, 3.1]}, "HSE06": {"crystal's_gap": 2.24, "in_the_perfect_crystal": {"+2/+1": 0.19, "+1/0": 0.48, "0/−2": 1.58}, "window": [0.3, 1.84], "at_the_core": {"0/−2": 1.01}, "binding_eV_with_the_Fermi_level_at_the_window's_ends": [1.73, 3.05]}}, "by_place": {"about": "r²SCAN's binding at each unlike place that it relaxed, with the charge 0 there and in the perfect crystal.", "columns": ["x from the core's middle (Å)", "y", "the clean site's volume (% over the crystal's)", "nearest atoms", "binding (eV)"], "rows": [[-1.0, -0.8, 12.7, "1 Zn + 2 Te at 2.68–2.87 Å", 1.92], [-0.9, -0.7, 12.7, "3 Te + 1 Zn at 2.75–3.02 Å", 1.8], [-0.8, -0.7, 12.7, "1 Zn + 3 Te at 2.75–3.06 Å", 1.79], [0.6, -0.8, 12.7, "2 Zn + 1 Te at 2.61–2.80 Å", 1.71], [2.4, 4.1, 2.0, "3 Te + 1 Zn at 2.75–3.02 Å", 1.68], [0.0, 0.4, 12.7, "2 Te + 1 Zn at 2.77–2.85 Å", 1.59], [0.7, -0.7, 12.7, "3 Zn + 1 Te at 2.60–3.11 Å", 1.48], [-1.3, 0.6, 12.7, "3 Te + 1 Zn at 2.86–3.07 Å", 1.42], [-1.4, 0.6, 12.7, "3 Te at 2.84–2.97 Å", 1.38], [-2.6, 4.1, -1.7, "3 Te at 2.81–2.97 Å", 0.38], [10.6, -11.4, 0.2, "3 Te at 2.89–2.92 Å", 0.03, "between the dislocations"]]}, "structures_in_r²SCAN": {"about": "Of the main states. Atoms are given in Å from the guest, with z along the line, and at the core y normal to {111}. The crystal's nearest neighbours are 2.65 Å apart. A Löwdin charge depends on its basis, and suits only a comparison of the two places.", "clean_core": {"period_ang": 4.32, "in_8.65_ang_of_line": {"rings_of_3_4_5_or_7_atoms": {}, "atoms_without_their_four_usual_neighbours": {"Te bonded to 3 Zn": 2, "Zn bonded to 3 Te": 2}}, "shortest_and_longest_bonds_ang": {"Zn–Te": [2.5, 2.8]}, "least_and_greatest_bond_angle_deg": [86, 134]}, "at_the_core": {"ang_from_the_core's_middle": 1.0, "clean_site's_Voronoi_volume_percent_over_the_crystal's": 12.7, "clean_site's_neighbours": {"Te": 3}, "electron's_potential_energy_at_the_clean_site_over_the_far_atoms'_eV": -0.14, "nearest_atoms": "2 Zn + 1 Te at 2.58–2.83 Å", "ang_off_its_site": 3.41, "host_atoms_that_moved_over_0.3_bonds": 5, "Lowdin_charge_e": -0.52, "moment_added_to_the_cell_muB": 0.0, "charge_correction_eV": 0.26, "atoms": ["Te 0.00 0.00 0.00", "Zn -1.93 1.17 1.24", "Zn 0.02 -2.54 0.78", "Te 0.10 -0.06 -2.83", "Te -0.53 0.35 3.34", "Zn 2.57 0.71 -2.31", "Zn 1.85 1.22 2.95", "Te 3.73 -0.05 -0.11", "Te 1.44 -3.63 -1.13", "Te -2.49 -3.37 0.33", "Te -1.59 3.76 1.02", "Zn 0.19 -2.64 -3.28", "Te -3.76 0.25 -2.37", "Te 2.28 3.46 -1.66", "Zn 0.97 4.42 0.53", "Te -4.21 0.11 1.80", "Zn 3.87 -2.59 -0.69", "Te 1.23 -3.31 3.15"]}, "in_the_perfect_crystal": {"nearest_atoms": "3 Te at 2.90–2.91 Å", "ang_off_its_site": 0.97, "host_atoms_that_moved_over_0.3_bonds": 0, "Lowdin_charge_e": 0.05, "moment_added_to_the_cell_muB": 0.0, "relaxation_volume_from_the_cell's_pressure_ang3": 27.0, "atoms": ["Te 0.00 0.00 0.00", "Te 1.46 -0.05 -2.51", "Te 1.46 -0.05 2.51", "Te -2.91 -0.05 0.00", "Te 0.00 3.67 0.00", "Zn -2.58 -2.68 0.00", "Zn 1.29 -2.69 -2.23", "Zn 1.29 -2.69 2.23", "Te -1.25 -3.45 2.16", "Te -1.25 -3.45 -2.16", "Te 2.50 -3.45 0.00", "Zn -0.04 1.04 4.42", "Zn -0.04 1.04 -4.42", "Zn -3.82 1.04 2.25", "Zn -3.82 1.04 -2.25", "Zn 3.87 1.04 -2.18", "Zn 3.87 1.04 2.18"]}}, "notes_on_the_results": {"doubts": ["Atoms over two bonds from the defect moved by up to 2.1 Å, so the core has shifted or been rebuilt, and the value holds for one defect in each 17 Å of line."]}, "run_times": ["r²SCAN relaxation of the host alone in the dipole's cell, with a search for lower electronic states, in our DFT code (576 atoms): 56 s on one H100.", "a search of a defect's sites and shapes, with the learned potential PET-MAD, 2 runs (576 atoms): 162 to 305 s each on 16 vCPUs (AMD EPYC 9755, Intel Xeon 6975P-C).", "r²SCAN relaxation of the defect in the dipole's cell, with a search for lower electronic states, in our DFT code, 29 runs (576 atoms): 60 to 208 s each on one H100.", "relaxations with a learned potential, and not DFT, 10 runs (576 atoms): 3 to 18 s each on one shared H100.", "r²SCAN relaxation of the host after the guest has left, in the dipole's cell, with a search for lower electronic states, in our DFT code, 10 runs (576 atoms): 65 to 94 s each on one H100.", "HSE06 single point of the defect in the dipole's cell, with a search for lower electronic states, in our DFT code, 4 runs (576 atoms): 132 to 134 s each on one H100.", "HSE06 single point of the host alone in the dipole's cell, with a search for lower electronic states, in our DFT code (576 atoms): 124 s on one H100.", "r²SCAN relaxation of carriers that the clean core traps, in the dipole's cell, with a search for lower electronic states, in our DFT code, 8 runs (576 atoms): 65 to 171 s each on one H100.", "HSE06 single point of carriers that the clean core traps, in the dipole's cell, with a search for lower electronic states, in our DFT code (576 atoms): 128 s on one H100.", "dielectric-dependent r²SCAN hybrid single point of the defect in the dipole's cell, with a search for lower electronic states, in our DFT code (576 atoms): 196 s on one H100.", "dielectric-dependent r²SCAN hybrid single point of the host alone in the dipole's cell, with a search for lower electronic states, in our DFT code (576 atoms): 191 s on one H100.", "r²SCAN relaxation of the host alone in the perfect supercell, with a search for lower electronic states, in our DFT code (576 atoms): 49 s on one H100.", "r²SCAN relaxation of the defect in the perfect supercell, with a search for lower electronic states, in our DFT code, 23 runs (576 atoms): 60 to 141 s each on one H100.", "HSE06 single point of the defect in the perfect supercell, with a search for lower electronic states, in our DFT code, 5 runs (576 atoms): 131 to 149 s each on one H100.", "HSE06 single point of the host alone in the perfect supercell, with a search for lower electronic states, in our DFT code (576 atoms): 127 s on one H100.", "dielectric-dependent r²SCAN hybrid single point of the defect in the perfect supercell, with a search for lower electronic states, in our DFT code (576 atoms): 186 s on one H100.", "dielectric-dependent r²SCAN hybrid single point of the host alone in the perfect supercell, with a search for lower electronic states, in our DFT code (576 atoms): 191 s on one H100."]}